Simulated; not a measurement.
{"formula": "AgSO4", "space_group": "C2/c", "property": "effective masses", "method": {"name": "r²SCAN without spin–orbit coupling or phonons, as the bare bands' conductivity masses, averaged over each edge's carriers at 300 K", "program": "The DFT code and BoltzTraP2 26.3.1", "known_error": "We have no test on magnets or on bands as narrow as its electrons', whose masses depend strongly on the functional, and whose real carriers often hop as small polarons."}, "notes": ["A carrier's mass is the harmonic mean over directions.", "The distance to the next band is the least at one k-point, among the states within 0.1 eV of the edge.", "A density-of-states mass is that of one band with both spins which would hold as many carriers.", "The moments are held in their order, which a real crystal may have lost at 300 K. Another order, even of nearly the same energy, can halve or double a heavy mass.", "Coordinates of k are in the reciprocal axes of the conventional cell.", "The remaining notes are on the crystal's structure and ground state.", "r²SCAN can choose the wrong magnetic order, or give one to a crystal that really has none."], "caution": "Some of these results are doubtful; see the notes after them.", "structure": {"cell": {"a": 13.017, "b": 13.772, "c": 9.507, "beta": 132.32}, "sites": [["Ag", "4a", 0, 0, 0], ["Ag", "4b", 0, 0.5, 0], ["Ag", "4c", 0.25, 0.25, 0], ["Ag", "4d", 0.25, 0.25, 0.5], ["S", "8f", 0.0285, 0.2356, 0.0556], ["S", "8f", 0.2294, 0.4764, 0.96], ["O", "8f", 0.0589, 0.2621, 0.9362], ["O", "8f", 0.0839, 0.1378, 0.1418], ["O", "8f", 0.0946, 0.3052, 0.2153], ["O", "8f", 0.1243, 0.2415, 0.5734], ["O", "8f", 0.133, 0.4282, 0.7718], ["O", "8f", 0.155, 0.4589, 0.4906], ["O", "8f", 0.1696, 0.0402, 0.5195], ["O", "8f", 0.1962, 0.1019, 0.894]], "relaxed_in": "r²SCAN", "starting_structure": "a calculated one from the Materials Cloud three-dimensional crystals database, as copied in the data set Massive Atomic Diversity"}, "values": {"electron_mass_mₑ": 3.3, "electron_masses_by_direction_mₑ": {"at 2° from a": 1.3, "at 2° from the normal to the ab plane": 14, "along b": 20}, "electron_density_of_states_mass_mₑ": 6.2, "effective_density_of_conduction_states_at_300_K_per_cm3": 3.8e+20, "conduction_bottom_at": "near k = (0.5, 0.06, 0.13)", "distance_to_the_next_conduction_band_of_its_spin_eV": 0.0, "distance_to_the_conduction_bottom_of_the_other_spin_eV": 0.02, "hole_mass_mₑ": 2.5, "hole_masses_by_direction_mₑ": {"at 4° from [10−1]": 1.7, "at 20° from [101]": 3.0, "along b": 3.2}, "hole_density_of_states_mass_mₑ": 3.0, "effective_density_of_valence_states_at_300_K_per_cm3": 1.3e+20, "valence_top_at": "Γ", "distance_to_the_next_valence_band_of_its_spin_eV": 0.04, "distance_to_the_valence_top_of_the_other_spin_eV": 0.01}, "ground_state": {"method": "r²SCAN", "program": "dft", "energy_above_hull_meV_per_atom": 0, "magnetic_order": "ferrimagnetic"}, "notes_on_the_results": {"notes": ["HSE06 puts the conduction bottom at zone-boundary point k = (0.5, 0.5, 0), so the electrons' masses may differ from these.", "The gap of these bands, 0.55 eV, is well under HSE06's, 1.90, so their edges may be other states than the real ones, or have other shapes.", "The remaining notes are on the crystal's structure and ground state.", "Its opposed Ag moments are equal, as in an antiferromagnet, and it counts as ferrimagnetic only because no symmetry relates their sites.", "Without a U, the gap in r²SCAN of a compound with moments on an open d shell can be several times too narrow."]}, "run_times": {"this_property": ["r²SCAN single point with band energies, 11 runs (48 atoms, 4×4×4 k-mesh, spin-polarised): from 45 s (bands at 2 k-points) to 4.6 min (bands at 223 k-points) on 16 vCPUs (AMD EPYC), summing to 27 min.", "BoltzTraP2, band interpolation and Boltzmann transport (48 atoms, 16 bands, 751 irreducible k-points): 24 s on 4 vCPUs (Intel Xeon).", "Together these used 7.2 vCPU-hours."]}}